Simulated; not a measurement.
{"formula": "C5H8O5Zn", "space_group": "P2_1/c", "property": "band gap", "method": {"name": "HSE06, without phonons or spin–orbit coupling, but for the values that name the coupling", "program": "dft"}, "notes": ["Coordinates of k are in the reciprocal axes of the conventional cell."], "values": {"band_gap_eV": 6.12, "gap_type": "indirect", "valence_top_at": "zone-boundary point k = (0.5, 0, 0)", "conduction_bottom_at": "Γ", "least_direct_gap_eV": 6.16, "least_direct_gap_at": "zone-boundary point k = (0.5, 0, 0)", "band_gap_with_spin_orbit_eV": 6.11}, "structure": {"cell": {"a": 8.482, "b": 8.509, "c": 9.413, "beta": 102.14}, "sites": [["Zn", "4e", 0.1369, 0.1531, 0.3575], ["H", "4e", 0.166, 0.5667, 0.0636], ["H", "4e", 0.2131, 0.1086, 0.6204], ["H", "4e", 0.2167, 0.6589, 0.4071], ["H", "4e", 0.3511, 0.7219, 0.0328], ["H", "4e", 0.4013, 0.5123, 0.8528], ["H", "4e", 0.4209, 0.6036, 0.4674], ["H", "4e", 0.4488, 0.6976, 0.7874], ["H", "4e", 0.4708, 0.026, 0.7734], ["C", "4e", 0.1288, 0.6335, 0.6746], ["C", "4e", 0.2472, 0.1076, 0.0861], ["C", "4e", 0.2782, 0.5662, 0.627], ["C", "4e", 0.3179, 0.6578, 0.5002], ["C", "4e", 0.4225, 0.5751, 0.7576], ["O", "4e", 0.0614, 0.5594, 0.7599], ["O", "4e", 0.0796, 0.7318, 0.1249], ["O", "4e", 0.2164, 0.0319, 0.5426], ["O", "4e", 0.2234, 0.203, 0.184], ["O", "4e", 0.2512, 0.1496, 0.9598]], "relaxed_in": "r²SCAN+rVV10", "starting_structure": "a measured one from the Crystallography Open Database"}, "ground_state": {"method": "r²SCAN+rVV10", "program": "dft", "energy_above_hull_meV_per_atom": 95, "band_gap_eV": 4.71, "magnetic_order": "none"}, "notes_on_the_results": {"notes": ["The gap with spin–orbit coupling is HSE06's, less the 0.01 eV that the coupling takes from the gap in r²SCAN on this structure."], "on_the_method": {"known_error": "In our tests on 19 crystals other than halides to which it gave over 6 eV, HSE06 missed the measured gap, mostly an edge of absorption, by 0.65 eV on average, and was usually too narrow."}}, "run_times": {"this_property": ["HSE06 single point with band energies (76 atoms, 12 k-points, bands at 3 k-points): 2.2 min on 32 vCPUs (AMD EPYC).", "r²SCAN single point, 2 runs (76 atoms): 15 s (18 k-points) and 23 s (60 k-points) on 16 vCPUs (AMD EPYC).", "r²SCAN single point with band energies, 2 runs (76 atoms, 18 k-points): 36 s (bands at 46 k-points) and 43 s (bands at 47 k-points) on 16 vCPUs (AMD EPYC).", "r²SCAN+SOC single point with band energies (76 atoms, 18 k-points, with a search for the band edges): 67 min on 16 vCPUs (AMD EPYC).", "Together these used 20 vCPU-hours.", "Of these, the runs added for a study of the band edges with spin–orbit coupling used 18 vCPU-hours."]}}